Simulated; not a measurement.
{"formula": "Sm2Zn6Ge3", "space_group": "P-62m", "property": "orbital make-up of the electronic states", "method": {"name": "r²SCAN, with Löwdin's projections of the states", "program": "our DFT code", "known_error": "In our tests on 61 crystals, our DFT code and VASP agreed within 0.05 eV on a centre and 1 point on a share nine times in ten, but another choice of orbitals often changes a share by 10 to 60% of itself, and typically moves a centre by 0.1 eV, or by 0.3 for an early metal's d and 0.7 for a metal's p."}, "notes": ["Our DFT code projects the states on free atoms' orbitals, made orthogonal by Löwdin's method, and our own script averages over energy, so counts and shares are approximate.", "A shell's centre is the mean energy of the middle 80% of its filled states, over all its element's atoms, and its marks are the means around their 10% and 90% points. Its count includes its share of the bonds, so a formally empty shell has one too.", "In our tests against measurement (in arXiv:1505.05245 and arXiv:2007.11150), r²SCAN put the d states of Zn and Cd 1.6 to 3.2 eV too high.", "Energies are from the Fermi level, and states are counted down to −17 eV. A shell may have gaps between its marks, so its centre is a mean and needn't be a level. Weight in a distant band can pull a mark far out, and the centre too.", "Densities of states are of both spins, and are converged to about 5%, except beside narrow peaks and in dips. Those at the Fermi level are averaged over about 0.1 eV, so beside a steep edge they take in its tail.", "The rest of the states lies in shells that aren't named, such as most elements' outer s, or in no orbital, as between the atoms. Most metals' empty p shells aren't projected on, so their neighbours' counts and shares take in part of that weight.", "The d shell of Sm is wide enough to take in part of the neighbours' states, so its weight in the filled states and at the Fermi level can be too high.", "The remaining notes are on the crystal's structure and ground state.", "Sm is calculated as trivalent, with its 4f electrons held in the core, so their moment and levels are left out. Its PAW file is pslibrary's, regenerated with an added f projector that was set by agreement with VASP."], "values": {"filled_shells": {"Sm 5d": {"electrons_per_atom": 2.6, "centre_eV": -2.9, "lower_mark_eV": -8.2, "upper_mark_eV": -0.7}, "Zn 3d": {"electrons_per_atom": 10.0, "centre_eV": -8.09, "lower_mark_eV": -8.6, "upper_mark_eV": -7.6}, "Ge 4s": {"electrons_per_atom": 1.5, "centre_eV": -9.47, "lower_mark_eV": -11.0, "upper_mark_eV": -4.7}, "Ge 4p": {"electrons_per_atom": 3.7, "centre_eV": -3.44, "lower_mark_eV": -7.0, "upper_mark_eV": -1.3}}, "states_at_the_fermi_level_per_eV_per_atom": 0.13, "mean_states_per_eV_per_atom_in_ranges_from_the_fermi_level": {"−1.5 to 0 eV": 0.25, "−0.3 to 0 eV": 0.11, "0 to 0.3 eV": 0.18, "0 to 1.5 eV": 0.35}, "shares_at_the_fermi_level_percent": {"Sm 5d": 43, "Ge 4p": 15, "Ge 4s": 2, "Zn 3d": 2, "the rest": 38}, "states_at_the_fermi_level_per_eV_per_atom_of_its_element": {"Sm 5d": 0.3, "Zn 3d": 0.004, "Ge 4s": 0.012, "Ge 4p": 0.07}}, "structure": {"cell": {"a": 7.56, "c": 4.04}, "sites": [["Sm", "2c", "1/3", "2/3", 0], ["Zn", "3f", 0.1893, 0, 0], ["Zn", "3g", 0.7121, 0, 0.5], ["Ge", "3g", 0.3832, 0, 0.5]], "relaxed_in": "r²SCAN", "starting_structure": "a measured one from the Crystallography Open Database"}, "ground_state": {"method": "r²SCAN", "program": "our DFT code", "energy_above_hull_meV_per_atom": 0, "magnetic_order_without_4f_moments": "none"}, "notes_on_the_results": {"notes": ["Within 1.5 eV of the Fermi level the density of states, per eV and atom and averaged over about 0.1 eV, is highest (0.64) at +1.15 eV. Within 1.5 eV of the Fermi level it is lowest (0.11) at −0.10 eV."]}, "run_times": {"this_property": ["Our DFT code, r²SCAN single point with density of states (11 atoms, 324 k-points, 1,600-point k-mesh for the density of states): 27 s on 16 vCPUs (AMD EPYC)."]}}